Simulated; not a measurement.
{"formula": "Bi4Ru6O19", "space_group": "P1", "property": "Bader charges", "method": {"name": "r²SCAN, with Bader's analysis of the density", "program": "our DFT code", "known_error": "In our tests on over 100 crystals, our DFT code's and VASP's mean charges of an element differed by 0.01 e in the median, and by about 0.3 e at most, in perchlorates, where our DFT code's match a calculation with all the electrons."}, "notes": ["Sites are numbered by element in the order of the structure's list, and are given only where an element's atoms differ by 0.05 e or more.", "A Bader charge is not an oxidation state: in a salt it's usually smaller, and in an alloy it also counts how the atoms share the space.", "Our own script averages the atoms' charges, and gives any maximum of the density on a bond between two like atoms of a non-metal or metalloid to those atoms.", "The values leave out spin–orbit coupling.", "The remaining notes are on the crystal's structure and ground state.", "The magnetic orders were compared without spin–orbit coupling, which is strong on Ru, and can change which is lowest.", "r²SCAN can choose the wrong magnetic order, or give one to a crystal that really has none."], "caution": "The crystal's structure or ground state is in some doubt; see the notes after the results.", "structure": {"cell": {"a": 7.716, "b": 7.771, "c": 7.792, "alpha": 109.41, "beta": 109.27, "gamma": 109.14}, "sites": [["Bi", "1a", 0, 0, 0], ["Bi", "1a", 0.0005, 0.2897, 0.6867], ["Bi", "1a", 0.2981, 0.5948, 0.2796], ["Bi", "1a", 0.6106, 0.3103, 0.0102], ["Ru", "1a", 0.1181, 0.9284, 0.4788], ["Ru", "1a", 0.3461, 0.7977, 0.8414], ["Ru", "1a", 0.4798, 0.4294, 0.6225], ["Ru", "1a", 0.4884, 0.1555, 0.3514], ["Ru", "1a", 0.6239, 0.7993, 0.1186], ["Ru", "1a", 0.8455, 0.6615, 0.4906], ["O", "1a", 0.0349, 0.2995, 0.9879], ["O", "1a", 0.0466, 0.6735, 0.726], ["O", "1a", 0.2573, 0.9186, 0.3099], ["O", "1a", 0.2824, 0.236, 0.6694], ["O", "1a", 0.3026, 0.2896, 0.309], ["O", "1a", 0.3101, 0.561, 0.6169], ["O", "1a", 0.311, 0.6295, 0.9872], ["O", "1a", 0.3486, 0.9335, 0.683], ["O", "1a", 0.3551, 0.0467, 0.0436], ["O", "1a", 0.5961, 0.6017, 0.2374], ["O", "1a", 0.6351, 0.0012, 0.3592], ["O", "1a", 0.645, 0.5848, 0.9229], ["O", "1a", 0.6553, 0.2936, 0.655], ["O", "1a", 0.6623, 0.9734, 0.9835], ["O", "1a", 0.6797, 0.6584, 0.6198], ["O", "1a", 0.7138, 0.3573, 0.3437], ["O", "1a", 0.9274, 0.9627, 0.2717], ["O", "1a", 0.9758, 0.618, 0.3089], ["O", "1a", 0.9781, 0.9736, 0.6535]], "relaxed_in": "r²SCAN", "starting_structure": "a calculated one from the Alexandria database"}, "values": {"mean_charges_e": {"Bi": 2.05, "Ru": 1.88, "O": -1.02}, "charges_of_unlike_sites_e": {"Ru1": 1.83, "Ru2": 1.92, "Ru3": 1.87, "Ru4": 1.92, "Ru5": 1.82, "Ru6": 1.9, "O1": -1.2, "O2": -0.95, "O3": -1.01, "O4": -1.06, "O5": -1.07, "O6": -0.98, "O7": -1.06, "O8": -0.95, "O9": -1.07, "O10": -1.1, "O11": -0.98, "O12": -1.0, "O13": -0.96, "O14": -1.0, "O15": -0.96, "O16": -1.03, "O17": -1.01, "O18": -1.01, "O19": -1.05}, "mean_basin_volumes_Å3": {"Bi": 18.4, "Ru": 9.8, "O": 12.1}}, "ground_state": {"method": "r²SCAN", "program": "our DFT code", "energy_above_hull_meV_per_atom": 77, "magnetic_order": "antiferromagnetic"}, "notes_on_the_results": {"notes": ["The remaining notes are on the crystal's structure and ground state.", "The crystal's relaxation began in space group I23 with 29 atoms in the primitive cell, and didn't keep that symmetry.", "Against the structure on which the magnetic orders were first compared, the lowest one's relaxation strains the crystal by up to 1.4% and shifts atoms by up to 0.60 Å.", "The ground state's band edges weren't searched for again with spin–orbit coupling, so its gap with that may be too wide.", "Without a U, the gap in r²SCAN of a compound with moments on an open d shell can be several times too narrow."]}, "run_times": {"this_property": ["Our DFT code, r²SCAN single point with Bader charges (58 atoms, 128 k-points, spin-polarised): 31 min on 16 vCPUs (AMD EPYC)."]}}